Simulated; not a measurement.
{"formula": "Ba2CuTeO6", "space_group": "P-1", "property": "surface energy and band edges", "of": {"face": "(0 0 1)", "terminations": ["O, with BaO at 0.18 Å beneath it as cut", "Cu, with Ba at 0.65 Å beneath it as cut"]}, "method": {"name": "r²SCAN on a slab", "program": "dft"}, "notes": ["The slab's two sides differ, so its energy and stress are their means, and any pair of numbers is in the order of the terminations.", "The slab is bare and stoichiometric. A learned potential (PET-OMat) chose its cut.", "The values leave out spin–orbit coupling.", "The remaining notes are on the crystal's structure and ground state.", "r²SCAN can choose the wrong magnetic order, or give one to a crystal that really has none."], "caution": "Some of these results are doubtful; see the notes after them.", "structure": {"cell": {"a": 5.722, "b": 5.878, "c": 10.138, "alpha": 74.19, "beta": 88.72, "gamma": 61.06}, "sites": [["Ba", "2i", 0.1278, 0.7388, 0.3772], ["Ba", "2i", 0.2929, 0.4345, 0.8517], ["Cu", "2i", 0.3962, 0.1837, 0.2152], ["Te", "1a", 0, 0, 0], ["Te", "1f", 0.5, 0, 0.5], ["O", "2i", 0.1547, 0.6386, 0.1251], ["O", "2i", 0.1622, 0.0957, 0.1268], ["O", "2i", 0.1665, 0.1998, 0.3757], ["O", "2i", 0.328, 0.8826, 0.9105], ["O", "2i", 0.3709, 0.2756, 0.5931], ["O", "2i", 0.3798, 0.7963, 0.6418]], "relaxed_in": "r²SCAN", "starting_structure": "a calculated one from the Open Quantum Materials Database", "slab": {"atoms": 120, "thickness_A": 29.0, "surface_cell": {"a": 5.88, "b": 10.02, "gamma": 88.0}}}, "values": {"mean_surface_energy_J_per_m2": null, "ionisation_energy_eV": null, "electron_affinity_eV": null}, "ground_state": {"method": "r²SCAN", "program": "dft", "energy_above_hull_meV_per_atom": 0, "magnetic_order": "antiferromagnetic"}, "notes_on_the_results": {"notes": ["As cut, the slab has an electric field inside, from a polar cut or from charge that passes between its sides, and it wasn't relaxed. Another termination of this face needn't have one. Such a field tilts a slab's levels, and makes its energy depend on its thickness. So its figures are unreliable, and none is given as a value.", "The cut breaks 17.0 Ba–O (2.76 to 2.99 Å) and 6.8 Cu–O (2.02 to 2.06 Å) bonds per nm², besides 3.4 Cu–O (2.57 Å) contacts, for the two new faces together.", "The remaining notes are on the crystal's structure and ground state.", "The crystal's relaxation began in space group C2/m with 20 atoms in the primitive cell, and didn't keep that symmetry.", "Without a U, the gap in r²SCAN of a compound with moments on an open d shell can be several times too narrow."], "on_the_method": {"known_error": "None applies, since it gives no value."}}, "run_times": {"this_property": ["The learned potential PET-OMat, first guess at the structure, which DFT may not use (40 atoms): 9 s on 4 vCPUs (Intel Xeon).", "The learned potential PET-OMat, screening and relaxations of candidate slabs, 7 runs: from 7 s (at most 96 atoms) to 18 min (at most 200 atoms, 14 faces) on 16 vCPUs (AMD EPYC), summing to 32 min.", "r²SCAN relaxation in a fixed cell, 8 runs (spin-polarised, cell with vacuum): from 4.5 min (120 atoms, 4 k-points, 7 steps) to 13 min (160 atoms, 6 k-points, 8 steps) on 16 vCPUs (AMD EPYC), summing to 69 min.", "r²SCAN single point, 20 runs (spin-polarised): from 15 s (40 atoms, 20 k-points) to 10 min (160 atoms, 9 k-points, cell with vacuum) on 16 vCPUs (AMD EPYC), summing to 66 min.", "r²SCAN single point, 2 runs (spin-polarised, cell with vacuum): 23 min (120 atoms, 60 k-points) and 28 min (160 atoms, 30 k-points) on 32 vCPUs (Intel Xeon).", "r²SCAN single point with band energies, 5 runs (spin-polarised): from 15 s (40 atoms, 12 k-points, bands at 1 k-point) to 17 min (160 atoms, 9 k-points, bands at 14 k-points, cell with vacuum) on 16 vCPUs (AMD EPYC), summing to 58 min.", "HSE06 single point with band energies (40 atoms, 12 k-points, bands at 4 k-points, spin-polarised): 78 s on 32 vCPUs (AMD EPYC).", "HSE06 single point, out of memory (120 atoms, 4 k-points, spin-polarised, cell with vacuum): 99 s on 16 vCPUs (AMD EPYC).", "HSE06 single point (120 atoms, 4 k-points, spin-polarised, cell with vacuum): 11 h on 32 vCPUs (Intel Xeon).", "Together these used 430 vCPU-hours.", "These runs were for 6 cuts of its faces together."]}}